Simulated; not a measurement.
{"formula": "SrF2", "space_group": "Fm-3m", "property": "the elastic constants, and the bulk, shear and Young's moduli", "method": {"name": "small strains, starting from the crystal as relaxed in SCAN", "program": "VASP 6.6.1", "run_in": "SCAN", "as_run": ["VASP strained the relaxed crystal, in SCAN."], "in_general": "The cell is strained slightly along each independent direction, its atoms are relaxed, and the elastic constants are read from the stresses, in the ground state's own method and magnetic order. The moduli are Hill's means for a dense polycrystal at 0 K. They say how a perfect crystal gives at first, and nothing of when it yields or breaks. Our DFT code, VASP or ABINIT gives the forces and stresses, and our own scripts fit the constants to them. Outside our DFT code they also relax the atoms, and they correct VASP's stress for its cutoff."}, "notes": ["VASP strained the relaxed crystal, in SCAN."], "structure": {"cell": {"a": 5.758}, "sites": [["Sr", "4a", 0, 0, 0], ["F", "8c", 0.25, 0.25, 0.25]], "relaxed_in": "SCAN", "starting_structure": "a measured one from the Crystallography Open Database"}, "values": {"bulk_modulus_in_GPa": 82, "shear_modulus_in_GPa": 38, "Young's_modulus_in_GPa": 98}, "notes_on_the_results": {"notes": ["Elastic constants in GPa (atoms relaxed under strains of about 1%): C₁₁ = 136, C₁₂ = 54.7, C₄₄ = 35.7.", "A polycrystal, by Hill's mean: bulk modulus 81.9 GPa, shear modulus 37.7 GPa, Young's modulus 98.0 GPa, Poisson's ratio 0.30."]}, "run_times": {"this_calculation": ["The learned potential PET-OMat, finite-difference Hessian to precondition DFT's relaxation, 2 runs (3 atoms): 11 s each on 4 vCPUs (AMD EPYC).", "VASP, SCAN relaxation in a fixed cell for the elastic constants, 2 runs (3 atoms, 7×7×7 k-mesh, 2 steps): 76 s to 3.1 min each on 4 vCPUs (AMD EPYC).", "Together these used 19 vCPU-minutes."]}}